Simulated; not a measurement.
{"formula": "IrPt2", "space_group": "P-3m1", "property": "Bader charges", "method": {"name": "r²SCAN, with Bader's analysis of the density", "program": "our DFT code", "known_error": "In our tests on over 100 crystals, our DFT code's and VASP's mean charges of an element differed by 0.01 e in the median, and by about 0.3 e at most, in perchlorates, where our DFT code's match a calculation with all the electrons."}, "notes": ["A Bader charge is not an oxidation state: in a salt it's usually smaller, and in an alloy it also counts how the atoms share the space.", "Our own script averages the atoms' charges, and gives any maximum of the density on a bond between two like atoms of a non-metal or metalloid to those atoms.", "Electrons between the atoms, as in an electride, count as an atom's unless the density has a maximum there.", "The values leave out spin–orbit coupling."], "structure": {"cell": {"a": 2.773, "c": 6.719}, "sites": [["Ir", "1a", 0, 0, 0], ["Pt", "2d", "1/3", "2/3", 0.3287]], "relaxed_in": "r²SCAN", "starting_structure": "a calculated one from the Alexandria database"}, "values": {"mean_charges_e": {"Ir": 0.1, "Pt": -0.05}, "mean_basin_volumes_Å3": {"Ir": 14.7, "Pt": 15.1}}, "ground_state": {"method": "r²SCAN", "program": "our DFT code", "energy_above_hull_meV_per_atom": 62, "magnetic_order": "none"}, "run_times": {"this_property": ["Our DFT code, r²SCAN single point with Bader charges (3 atoms, 4,608 k-points): 13 s on 4 vCPUs (AMD EPYC)."]}}